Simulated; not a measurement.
{"formula": "CaInF5", "space_group": "C2/c", "property": "large polarons", "method": {"name": "r²SCAN, by Fröhlich's model and Feynman's solution of it, from the band masses, the Born charges and the vibrations at Γ", "program": "dft", "known_error": "In our tests on six simple semiconductors and halides, the electrons' coupling lay within 20% of the value that follows from measurements in five (listed by Devreese, arXiv:cond-mat/0004497) and was half of it in CuCl (whose measured phonon we took from memory), and holes, edges of d or f bands and compounds of Pb, Bi or Po weren't tested."}, "notes": ["Spin–orbit coupling is left out. Where an edge is made of the levels of In, other than s levels, it can change that carrier's mass severalfold, and the other values change with the mass.", "Masses are in electron masses, at the polar phonons' energy from each band edge, and α is the Fröhlich coupling. The model leaves out short-range forces, which can trap a carrier whatever its α.", "Here k is in the reciprocal vectors of the cell that is given.", "The remaining notes are on the crystal's structure and ground state.", "The gap of a halide in r²SCAN is typically 25 to 35% too narrow, by our tests."], "caution": "Some of these results are doubtful; see the notes after them.", "structure": {"cell": {"a": 9.325, "b": 6.735, "c": 7.945, "beta": 115.2}, "sites": [["Ca", "4e", 0, 0.4613, 0.25], ["In", "4a", 0, 0, 0], ["F", "4e", 0, 0.1044, 0.25], ["F", "8f", 0.0122, 0.3052, 0.9661], ["F", "8f", 0.2397, 0.025, 0.6255]], "relaxed_in": "r²SCAN", "starting_structure": "a calculated one, made by putting other elements into a structure from the Materials Project or the Crystallography Open Database and relaxing it with the learned potential PET-OMat"}, "values": {"electron_frohlich_coupling": 4.94, "electron_polaron_binding_meV": 233, "electron_polaron_mass_m_e": 2.5, "hole_frohlich_coupling": 14.6, "hole_polaron_binding_meV": null, "hole_polaron_mass_m_e": null, "mean_longitudinal_polar_phonon_meV": 44}, "ground_state": {"method": "r²SCAN", "program": "dft", "energy_above_hull_meV_per_atom": 32, "magnetic_order": "none"}, "notes_on_the_results": {"notes": ["ε∞ is 2.06 and ε₀ is 7.00, and 1/ε∞ − 1/ε₀, as a mean over directions, is 0.339. The longitudinal polar modes that screen most lie between 19 and 75 meV. One mean stands for them only roughly.", "Electrons, at Γ: the conductivity mass is 0.65, and α uses ⟨√m⟩² = 0.65. Summed over the polar modes, α is 4.94, and with a mean phonon of 44 meV the length √(ħ/2mω) is 11.6 Å. The polaron is bound by 233 meV, and its mass is 2.5.", "Holes, at Γ: the conductivity mass is 4.9, and α uses ⟨√m⟩² = 5.4. Summed over the polar modes, α is 14.64, and with a mean phonon of 43 meV the length √(ħ/2mω) is 4.0 Å. The polaron is bound by 1110 meV, and its mass is 5600. With the band's anisotropy, the coupling is taken to add to the polaron's mass as α = 16.25 would in a round band. By direction and band, the masses run from about 2.9 to 13 or more, so one mass stands for them only roughly. The polaron's binding and mass count as no value, since so strongly coupled a carrier may well trap itself and hop, which a large polaron's model doesn't describe. Another valley at the zone-boundary point k = (0.5, 0.5, 0), 0.06 eV further from the gap, is left out."]}, "run_times": {"this_property": ["r²SCAN DFPT Γ-point phonons, permittivity and Born charges with their ground state (14 atoms, 48 k-points, further k-points of its own for the field's response): 26 s on 16 vCPUs (AMD EPYC).", "r²SCAN single point with band energies (14 atoms, 48 k-points, bands at 105 k-points): 10 s on 16 vCPUs (Intel Xeon).", "r²SCAN single point with band energies, 3 runs (14 atoms, 48 k-points, bands at 22 k-points): 12 to 14 s each on 4 vCPUs (Intel Xeon), summing to 39 s.", "Together these used 12 vCPU-minutes."]}}